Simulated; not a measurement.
{"material": "amorphous SiO₂/largely crystalline HfO₂ with an oxide layer of 75% Li and 25% Pb", "family": "dipole layers between amorphous silica and largely crystalline hafnia", "design": {"dopant": "Li", "codopant": "Pb", "share": 25}, "added_cations_1e14_per_cm2": {"Li": 5.44, "Pb": 1.81}, "method": "Learned potentials made this structure. NEP89 quenched the two films, and PET-MAD relaxed them, and then, with every mass set to 25 u, melted the middle of the stack at 5000 K, held it at 3200 K for 4.5 ps, cooled it to 1400 K in 9 ps and then to 100 K, and relaxed it. r²SCAN at 500 eV (PAW, Γ point, dipole correction) then relaxed it for up to 12 steps, towards 0.12 eV/Å. Atoms tagged 0 stayed where the potentials put them, and those tagged 2 moved as one body. The undoped stacks' and crystalline oxides' values were calculated beforehand in the DFT code, with the same PAW files. A threshold shift is the vacuum step of a blank, which is the same stack with a layer of HfO₂, less this stack's.", "check_against_measurements": "This method missed its check: for six elements, differences between mean shifts were 0.32 V off, where 0.25 was allowed and predicting no change gives 0.44. That supports a large change's direction, and not its size. The other quantities are unchecked. No measured shift was compared for Li. No measured shift was compared for Pb.", "limits": "There is no silicon channel, gate metal or fixed charge, and the layer was put at the interface by hand. The potentials have no explicit long-range electrostatics. PET-MAD's energies favour large dipoles more than r²SCAN's do, so it probably exaggerates differences between layers. The slab's free faces can set its gap. The melt's height is fixed by an assumed volume for each oxide, which the added thickness mostly repeats.", "note": "This is one small glass. Its step scatters from glass to glass by 0.6 to 1.2 V, depending on the layer, so only the mean of many is a prediction. A state's shares are as the DFT code divides it among the atoms, and another division would give other shares.", "zero_of_the_shifts": "The blank only adds HfO₂ to HfO₂, which should shift nothing, yet its vacuum step lies 0.26 ± 0.05 V from that of the stack with no layer, for an unknown cause. So the zero of these shifts is unsure by about that much, and those from the blank were mostly more negative than the measured ones.", "threshold_shift_of_all_cells_V": {"mean": -0.996, "standard_error": 0.079, "cells": 126, "mean_from_the_stack_with_no_layer": -0.726}, "r2SCAN": {"vacuum_step_hafnia_less_silica_eV": -0.401, "slab_gap_eV": 3.801, "highest_filled_state_shares": {"Si": 0.0, "O": 0.96, "Hf": 0.04, "Pb": 0.0, "Li": 0.0}, "lowest_empty_state_shares": {"Si": 0.01, "O": 0.41, "Hf": 0.09, "Pb": 0.48, "Li": 0.01}, "threshold_shift_V": -1.383, "largest_force_left_eV_per_angstrom": 1.734, "dopants": {"Li": {"effective_coordination_number": 3.05, "oxygen_bond_angstrom": 1.987, "share_of_its_oxygens_on_Si": 0.5, "share_of_its_oxygens_on_Hf": 0.72}, "Pb": {"effective_coordination_number": 4.1, "oxygen_bond_angstrom": 2.453, "share_of_its_oxygens_on_Si": 0.44, "share_of_its_oxygens_on_Hf": 0.89}}, "Si_O_Si_bridges": 41, "oxygens_on_one_Si": 15, "O_O_bonds": 0}, "structure_from_the_learned_potentials": {"cell_angstrom": [10.5, 10.5, 28.0], "elements": "Si Si Si O O Si O Si O O O O O Si O Si O Si O O O Si O O Si O O O O O Si Si Si O Si Si O Si O O O O Si O Si O O O O O Si Si O O O Si Si O O O Si O O Si O O O O O O O O O O Hf O Hf Hf Hf O O Hf O O O O O O Hf Hf O Hf Hf O O Hf Hf O O Hf Hf Hf O O O Hf O Hf O Hf Hf O O O O O Hf O O Hf O O O O O O O O O O Hf O O O O O Hf O O Hf O O O Hf Pb O Li O Li O O Li Li Pb Li O Li", "tags": "0111111110000101010111011111001000110011111001111100000000010000100101112111222211211221122121221212212121112212111211221111212112112221212222211111111111111", "positions_angstrom": [[6.223, 4.49, 6.524], [5.982, 4.513, 9.574], [8.17, 2.603, 10.683], [4.31, 3.391, 12.618], [8.414, 7.189, 10.451], [1.306, 5.713, 10.706], [1.016, 4.901, 9.308], [9.54, 7.368, 11.638], [10.448, 5.985, 11.535], [4.187, 0.811, 5.874], [7.568, 8.087, 5.975], [6.368, 3.982, 8.052], [7.666, 4.291, 5.776], [5.004, 6.947, 13.154], [9.73, 7.758, 7.456], [6.412, 10.493, 15.123], [4.166, 2.169, 8.068], [8.481, 1.83, 13.758], [9.373, 4.705, 7.711], [8.367, 2.553, 12.288], [3.286, 0.854, 12.759], [2.903, 0.746, 11.198], [4.89, 8.663, 6.329], [9.003, 7.624, 13.114], [7.938, 6.987, 17.955], [6.175, 6.061, 9.982], [6.5, 7.222, 12.645], [6.652, 9.118, 10.481], [3.679, 10.112, 8.167], [10.27, 10.38, 7.184], [7.257, 10.278, 9.445], [9.988, 9.17, 8.198], [6.169, 7.696, 6.784], [6.127, 0.39, 8.349], [6.912, 7.526, 9.936], [3.862, 4.531, 11.617], [9.416, 6.224, 5.427], [9.2, 7.764, 5.922], [9.538, 3.185, 9.95], [2.238, 4.638, 11.471], [2.441, 9.691, 10.958], [0.015, 8.6, 11.182], [1.402, 8.646, 10.337], [8.571, 9.499, 8.875], [10.389, 3.931, 8.723], [4.285, 5.986, 12.088], [7.822, 1.09, 10.224], [6.953, 3.61, 10.478], [2.013, 7.126, 10.356], [0.076, 1.665, 16.643], [9.216, 4.729, 6.08], [3.746, 9.859, 6.547], [6.428, 7.874, 8.408], [5.076, 3.48, 5.919], [2.205, 9.547, 6.007], [0.645, 10.102, 5.851], [0.906, 2.618, 6.181], [0.977, 9.071, 8.818], [0.717, 1.18, 5.379], [4.428, 4.203, 10.078], [3.995, 2.358, 6.448], [5.842, 6.102, 6.486], [2.51, 2.918, 6.056], [4.596, 0.791, 8.83], [4.339, 0.946, 10.386], [0.59, 2.769, 7.801], [10.373, 3.712, 5.505], [1.852, 1.829, 10.709], [10.183, 8.895, 5.156], [8.122, 2.785, 14.978], [7.573, 0.438, 14.009], [5.197, 6.271, 14.635], [9.871, 4.632, 21.022], [2.295, 1.167, 15.064], [6.918, 2.686, 16.697], [2.936, 4.081, 18.012], [1.122, 0.497, 21.315], [6.371, 8.405, 22.412], [2.867, 3.159, 22.414], [6.371, 9.879, 21.023], [2.876, 1.519, 17.583], [9.887, 1.625, 18.595], [6.37, 1.907, 20.829], [10.022, 1.33, 13.642], [5.245, 8.652, 18.005], [4.619, 1.862, 22.787], [1.121, 1.867, 22.787], [4.731, 0.556, 19.203], [6.441, 9.999, 18.705], [9.87, 3.161, 22.414], [2.872, 9.882, 21.029], [9.936, 4.85, 18.294], [6.368, 3.158, 22.414], [0.634, 9.572, 16.671], [1.121, 7.115, 22.788], [9.874, 8.41, 22.416], [3.963, 2.428, 14.312], [2.871, 1.909, 20.829], [4.093, 8.257, 13.327], [4.62, 0.495, 21.314], [4.618, 5.744, 21.308], [5.012, 7.701, 16.315], [6.374, 7.156, 20.825], [4.685, 5.7, 19.283], [8.116, 1.862, 22.786], [0.534, 0.361, 15.087], [6.773, 6.643, 16.872], [2.25, 9.915, 17.784], [8.121, 7.112, 22.781], [1.12, 5.749, 21.312], [3.233, 9.791, 14.154], [1.117, 4.309, 22.841], [8.17, 0.58, 19.16], [0.564, 3.19, 18.704], [6.738, 0.61, 16.657], [4.619, 4.304, 22.835], [1.634, 3.131, 16.724], [1.323, 9.351, 14.047], [9.877, 1.912, 20.831], [2.871, 8.408, 22.414], [3.46, 9.209, 16.081], [4.991, 0.582, 14.632], [2.141, 8.068, 18.314], [9.423, 6.752, 17.276], [8.119, 4.305, 22.837], [8.064, 5.742, 19.07], [9.873, 9.882, 21.028], [7.895, 8.472, 18.602], [0.428, 4.732, 16.568], [6.37, 4.629, 21.022], [2.93, 6.174, 18.629], [0.925, 0.32, 19.137], [4.622, 7.11, 22.781], [2.869, 7.159, 20.827], [9.881, 7.161, 20.828], [6.378, 8.898, 15.145], [8.119, 5.744, 21.31], [1.004, 5.758, 19.21], [2.867, 4.632, 21.026], [8.12, 0.494, 21.314], [4.623, 9.552, 22.839], [8.119, 9.554, 22.84], [1.123, 9.558, 22.844], [3.896, 2.524, 18.89], [0.927, 7.266, 16.067], [5.435, 3.21, 15.432], [7.428, 8.814, 13.086], [5.661, 3.09, 18.196], [9.755, 8.566, 19.439], [3.518, 6.431, 16.72], [2.753, 3.732, 15.163], [2.709, 3.027, 9.475], [0.43, 2.11, 11.888], [7.655, 6.078, 14.315], [4.194, 4.888, 15.756], [8.541, 3.218, 17.865], [6.278, 4.744, 19.059]]}, "structure_after_r2SCAN": {"cell_angstrom": [10.5, 10.5, 28.0], "elements": "Si Si Si O O Si O Si O O O O O Si O Si O Si O O O Si O O Si O O O O O Si Si Si O Si Si O Si O O O O Si O Si O O O O O Si Si O O O Si Si O O O Si O O Si O O O O O O O O O O Hf O Hf Hf Hf O O Hf O O O O O O Hf Hf O Hf Hf O O Hf Hf O O Hf Hf Hf O O O Hf O Hf O Hf Hf O O O O O Hf O O Hf O O O O O O O O O O Hf O O O O O Hf O O Hf O O O Hf Pb O Li O Li O O Li Li Pb Li O Li", "tags": "0111111110000101010111011111001000110011111001111100000000010000100101112111222211211221122121221212212121112212111211221111212112112221212222211111111111111", "positions_angstrom": [[6.223, 4.49, 6.524], [5.957, 4.477, 9.548], [8.177, 2.63, 10.647], [4.427, 3.309, 12.466], [8.428, 7.239, 10.344], [1.322, 5.699, 10.688], [1.058, 4.867, 9.296], [9.51, 7.333, 11.551], [10.434, 5.953, 11.471], [4.187, 0.811, 5.874], [7.568, 8.087, 5.975], [6.368, 3.982, 8.052], [7.666, 4.291, 5.776], [5.273, 6.924, 12.848], [9.73, 7.758, 7.456], [6.677, 10.509, 14.955], [4.166, 2.169, 8.068], [8.733, 1.936, 13.676], [9.373, 4.705, 7.711], [8.504, 2.637, 12.231], [3.373, 0.857, 12.702], [2.935, 0.739, 11.153], [4.89, 8.663, 6.329], [8.933, 7.555, 13.029], [8.332, 6.948, 17.754], [6.176, 6.003, 9.833], [6.44, 7.469, 11.853], [6.627, 9.241, 10.432], [3.679, 10.112, 8.167], [10.27, 10.38, 7.184], [7.277, 10.311, 9.407], [9.988, 9.17, 8.198], [6.169, 7.696, 6.784], [6.127, 0.39, 8.349], [6.808, 7.538, 10.084], [3.872, 4.474, 11.546], [9.416, 6.224, 5.427], [9.2, 7.764, 5.922], [9.536, 3.228, 9.931], [2.24, 4.642, 11.509], [2.459, 9.68, 10.954], [0.034, 8.565, 11.19], [1.407, 8.633, 10.334], [8.571, 9.499, 8.875], [10.389, 3.931, 8.723], [4.361, 5.89, 12.068], [7.885, 1.123, 10.175], [6.886, 3.555, 10.494], [2.032, 7.113, 10.34], [0.333, 1.599, 16.503], [9.216, 4.729, 6.08], [3.746, 9.859, 6.547], [6.428, 7.874, 8.408], [5.076, 3.48, 5.919], [2.205, 9.547, 6.007], [0.645, 10.102, 5.851], [0.906, 2.618, 6.181], [0.977, 9.071, 8.818], [0.717, 1.18, 5.379], [4.37, 4.185, 9.983], [3.995, 2.358, 6.448], [5.842, 6.102, 6.486], [2.51, 2.918, 6.056], [4.596, 0.791, 8.83], [4.379, 0.927, 10.382], [0.59, 2.769, 7.801], [10.373, 3.712, 5.505], [1.917, 1.838, 10.642], [10.183, 8.895, 5.156], [8.437, 2.917, 14.903], [7.821, 0.576, 13.915], [5.894, 6.303, 14.265], [10.26, 4.587, 20.839], [2.519, 1.118, 15.025], [7.239, 2.619, 16.607], [3.324, 4.032, 17.765], [1.511, 0.452, 21.132], [6.76, 8.361, 22.228], [3.256, 3.114, 22.231], [6.76, 9.834, 20.839], [3.214, 1.452, 17.466], [10.217, 1.59, 18.456], [6.759, 1.862, 20.646], [10.274, 1.435, 13.533], [5.67, 8.588, 17.704], [5.008, 1.818, 22.604], [1.51, 1.822, 22.604], [5.13, 0.524, 19.02], [6.807, 9.922, 18.536], [10.259, 3.116, 22.231], [3.261, 9.837, 20.845], [10.321, 4.796, 18.124], [6.756, 3.113, 22.23], [0.907, 9.516, 16.499], [1.51, 7.07, 22.604], [10.263, 8.365, 22.233], [4.217, 2.375, 14.177], [3.26, 1.865, 20.645], [4.262, 8.12, 13.349], [5.009, 0.451, 21.13], [5.007, 5.699, 21.124], [5.358, 7.706, 16.002], [6.763, 7.111, 20.642], [5.063, 5.66, 19.089], [8.505, 1.818, 22.602], [0.748, 0.332, 14.929], [7.178, 6.613, 16.634], [2.528, 9.882, 17.581], [8.51, 7.068, 22.598], [1.509, 5.704, 21.128], [3.45, 9.749, 14.012], [1.506, 4.265, 22.657], [8.517, 0.522, 18.965], [0.95, 3.132, 18.537], [7.022, 0.571, 16.505], [5.008, 4.259, 22.652], [1.944, 3.021, 16.56], [1.541, 9.321, 13.916], [10.266, 1.867, 20.647], [3.26, 8.363, 22.231], [3.77, 9.154, 15.908], [5.226, 0.523, 14.458], [2.504, 8.003, 18.059], [9.787, 6.675, 17.034], [8.508, 4.26, 22.653], [8.441, 5.71, 18.869], [10.262, 9.837, 20.844], [8.295, 8.422, 18.403], [0.754, 4.627, 16.388], [6.759, 4.584, 20.839], [3.325, 6.127, 18.4], [1.26, 0.259, 18.959], [5.011, 7.066, 22.597], [3.258, 7.114, 20.644], [10.27, 7.116, 20.645], [6.72, 8.918, 14.875], [8.508, 5.699, 21.126], [1.409, 5.707, 19.013], [3.256, 4.587, 20.842], [8.509, 0.449, 21.131], [5.012, 9.508, 22.656], [8.508, 9.509, 22.656], [1.512, 9.513, 22.661], [4.229, 2.49, 18.742], [1.308, 7.235, 15.87], [5.729, 3.103, 15.318], [7.454, 8.787, 12.838], [6.001, 3.092, 18.064], [10.125, 8.546, 19.265], [3.964, 6.367, 16.471], [3.046, 3.682, 15.018], [2.718, 3.022, 9.347], [0.527, 2.296, 11.788], [8.123, 5.926, 14.519], [4.492, 4.598, 15.926], [8.885, 3.17, 17.752], [6.662, 4.71, 18.913]]}, "run_times": ["melt and quench of 2 cells with the learned potential PET-MAD, 64 runs (157 atoms): 3,296 to 5,521 s each on 4 vCPUs (AMD EPYC, Intel Xeon).", "r²SCAN relaxation, 126 runs (157 atoms): 100 to 691 s each on 16 vCPUs (AMD EPYC, Intel Xeon).", "HSE06 single point, 4 runs (157 atoms): 333 to 671 s each on 16 vCPUs (AMD EPYC, Intel Xeon)."]}